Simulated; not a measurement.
{"formula": "Y2AuSn3", "space_group": "Fmmm", "property": "electric field gradients and quadrupole couplings", "method": {"name": "r²SCAN", "program": "dft", "known_error": "These runs use's own PAW data, which differ from the ground state's."}, "notes": ["The gradients are for atoms at rest. Vzz is the tensor's principal value of largest size. A coupling is the size of eQVzz/h, for the isotope's tabulated quadrupole moment Q (Stone, IAEA, INDC(NDS)-0833, 2021). A site's number counts its element's sites in the structure's order.", "Spin–orbit coupling is left out, which can move the gradients at and beside Au and Sn. In our tests it moved some heavy elements' by next to nothing, and Bi's in Bi₂Se₃ by over half."], "caution": "Some of these results are doubtful; see the notes after them.", "structure": {"cell": {"a": 9.656, "b": 8.095, "c": 15.768}, "sites": [["Y", "8f", 0.25, 0.25, 0.25], ["Y", "8h", 0, 0.2455, 0], ["Au", "8i", 0, 0, 0.331], ["Sn", "8i", 0, 0, 0.1646], ["Sn", "16n", 0.263, 0, 0.0874]], "relaxed_in": "r²SCAN", "starting_structure": "a guess, made by putting other elements into a known structure and scaling its cell"}, "values": {"sites": {"Y1": {"Vzz_1e21_V_per_m2": 1.79, "asymmetry": 0.61}, "Y2": {"Vzz_1e21_V_per_m2": 3.58, "asymmetry": 0.39}, "Au": {"Vzz_1e21_V_per_m2": 8.45, "asymmetry": 0.92, "Vzz_axis": "along b", "isotope": "197Au", "quadrupole_coupling_size_MHz": 112, "highest_NQR_line_MHz": 63.3}, "Sn1": {"Vzz_1e21_V_per_m2": 18.1, "asymmetry": 0.43}, "Sn2": {"Vzz_1e21_V_per_m2": -9.35, "asymmetry": 0.56}}}, "ground_state": {"method": "r²SCAN", "program": "dft", "energy_above_hull_meV_per_atom": 253, "magnetic_order": "none"}, "notes_on_the_results": {"notes": ["At Au, a coarser mesh of k-points changes the gradient by 5%.", "By Löwdin's projections in the DFT code, Au's d orbitals hold 9.64 electrons, and dxy + dx²−y² − (dxz + dyz)/2 − dz² is −0.10, with z along the axis of Vzz. These counts move charge from anions to cations, so they compare only between sites with like neighbours, and to about 0.03 electron. A positive imbalance makes Vzz more positive, but uneven p orbitals, which aren't counted, often outweigh it.", "The gradient at Au is less sure than the known error says. Those of linear gold(I) were 11 to 38% too small, and those of square-planar gold(III) up to 1.9 mm/s off, most of all where the measured one is near zero.", "At Y1, Y2, Sn1 and Sn2, a coarser mesh of k-points may change the gradient by up to a quarter, or by 0.04 × 10²¹ V/m² where it is small.", "Where the asymmetry is near 1, Vzz's sign and axis say little.", "The remaining notes are on the crystal's structure and ground state.", "Started from a learned potential's guess instead, DFT relaxes the crystal into another form, with space group Fmmm and 24.77 Å³ per atom, which is 6 meV per atom lower, and which the energy above the hull doesn't count."]}, "run_times": {"this_property": ["r²SCAN single point with electric field gradients (12 atoms, 600 k-points): 3.6 min on 4 vCPUs (Intel Xeon).", "r²SCAN single point with electric field gradients on a coarser k-mesh as a check (12 atoms, 288 k-points): 37 s on 4 vCPUs (Intel Xeon).", "r²SCAN single point (12 atoms, 288 k-points): 15 s on 16 vCPUs (AMD EPYC).", "Together these used 21 vCPU-minutes."]}}